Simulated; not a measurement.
{"formula": "K2SnBr6", "space_group": "P4/mnc", "property": "relaxed structure and formation energy", "method": {"name": "r²SCAN+rVV10", "program": "dft", "known_error": "On compounds with a large volume per atom in our tests, it missed measured formation enthalpies by 0.06 eV per atom and volumes by 1.7% on average. Its competing phases and elements may have used one too. Put on one zero, their energies agreed within 0.13 meV per atom in nine of ten, but about one magnetic run in fifty ended in another state."}, "notes": ["A learned potential took the relaxation's first steps, and DFT finished it. No distortion of lower symmetry was looked for, except any that an order of spins or orbitals brings, so the crystal may be unstable against one.", "The values with spin–orbit coupling rest on a further run, with no atom moved. All the others leave it out.", "The hull is built from a list of measured and predicted phases of these elements, in the same method. Most of those were relaxed by a learned potential and then loosely by DFT, which in a few left the potential's cell as it was.", "A label such as Br1 counts that element's sites, in the structure's order.", "The formation energy is relative to bcc K, grey Sn and solid Br₂.", "The relaxed crystal is itself among the listed phases, one from the Materials Project.", "The gap of a halide in r²SCAN+rVV10 is typically 25 to 35% too narrow, by our tests."], "structure": {"cell": {"a": 7.227, "c": 10.944}, "sites": [["K", "4d", 0, 0.5, 0.25], ["Sn", "2a", 0, 0, 0], ["Br", "4e", 0, 0, 0.2406], ["Br", "8h", 0.1988, 0.3016, 0]], "relaxed_in": "r²SCAN+rVV10", "before_relaxation": {"source": "a calculated one from the Open Quantum Materials Database", "space_group": "P4/mnc", "cell": {"a": 7.458, "c": 11.297}, "sites": [["K", "4d", 0, 0.5, 0.25], ["Sn", "2a", 0, 0, 0], ["Br", "4e", 0, 0, 0.2356], ["Br", "8h", 0.1904, 0.2995, 0]]}}, "values": {"formation_energy_eV_per_atom": -1.358, "energy_above_hull_meV_per_atom": 0, "cohesive_energy_eV_per_atom": 2.94, "band_gap_eV": 1.96, "gap_is_direct": true, "least_direct_gap_eV": 1.96, "density_g_per_cm3": 3.93, "volume_Å3_per_atom": 31.76, "magnetic_order": "none", "formation_energy_with_spin_orbit_eV_per_atom": -1.354, "band_gap_with_spin_orbit_eV": 1.86, "least_direct_gap_with_spin_orbit_eV": 1.86, "dimensions_of_bonding": 3, "is_polar": false, "nearest_neighbours_Å": {"Sn–Br": 2.61, "K–Br": 3.41}, "neighbours": {"K": "12 Br (4 at 3.41, 4 at 3.62 and 4 at 4.12 Å) [distorted KBr₁₂ cuboctahedron]", "Sn": "6 Br (4 at 2.61 and 2 at 2.63 Å) [SnBr₆ octahedron]", "Br1": "1 Sn at 2.63 Å and 4 K at 3.62 Å", "Br2": "1 Sn at 2.61 Å and 4 K (2 at 3.41 and 2 at 4.12 Å)"}, "lowest_mixture_of_other_formulas": [{"formula": "SnBr4", "space_group": "P2_1/c", "share_of_atoms": 0.556, "formation_energy_eV_per_atom": -0.744, "structure_is_from": "the Materials Project"}, {"formula": "KBr", "space_group": "Fm-3m", "share_of_atoms": 0.444, "formation_energy_eV_per_atom": -1.979, "structure_is_from": "the Materials Project"}], "energy_above_that_mixture_meV_per_atom": -65}, "measured": ["Measured on K2SnBr6 (phase not stated): density 3.783 g/cm³.", "Measured on K2SnBr6 (phase not stated): formation enthalpy -1218 kJ/mol (298 K).", "Measured on K2SnBr6 (phase not stated): formation enthalpy -1218 kJ/mol, or -1.4026 eV/atom (298 K)."], "notes_on_the_results": {"notes": ["Another structure of this formula, one from the Materials Project in space group P2_1/c, lies 5 meV per atom below the crystal, which counts as a tie, and its volume is about 2% larger.", "No moments survive from a start with parallel spins.", "The band gap is direct, at Γ."]}, "run_times": {"relaxation_and_ground_state": ["r²SCAN+rVV10 single point, 3 runs (18 atoms): from 13 s (18 k-points) to 19 s (3×3×3 k-mesh, spin-polarised) on 4 vCPUs (AMD EPYC), summing to 46 s.", "r²SCAN+rVV10 relaxation (18 atoms, 3×3×3 k-mesh, 5 steps): 9 s on 16 vCPUs (AMD EPYC).", "r²SCAN+rVV10 single point with band energies, 2 runs (18 atoms, 36 k-points): 9 s (bands at 10 k-points) and 11 s (bands at 29 k-points) on 16 vCPUs (AMD EPYC).", "r²SCAN+rVV10+SOC single point with band energies (18 atoms, 18 k-points, bands at 10 k-points): 20 s on 16 vCPUs (AMD EPYC).", "Together these used 16 vCPU-minutes."]}}